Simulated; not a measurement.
{"formula": "ZrTaFe2", "space_group": "P4/mmm", "property": "electric field gradients and quadrupole couplings", "method": {"name": "r²SCAN", "program": "dft", "known_error": "In our tests on 74 crystals, none a known magnet or with a U, 83 quadrupole couplings lay typically 10% from the measured ones, but small ones can be far off, and in four salts with nearly degenerate d orbitals Fe's Mössbauer splittings were mostly 1.6 to 3 times too large."}, "notes": ["The gradients are for atoms at rest. Vzz is the tensor's principal value of largest size. A coupling is the size of eQVzz/h, for the isotope's tabulated quadrupole moment Q (Stone, IAEA, INDC(NDS)-0833, 2021).", "Spin–orbit coupling is left out, which can move the gradients at and beside Ta. In our tests it moved some heavy elements' by next to nothing, and Bi's in Bi₂Se₃ by over half.", "The gradients are those of the magnetic state, whose order, uneven filling of the orbitals or slight distortion can give a site a gradient or an asymmetry that the structure's symmetry forbids. Where it makes a site's atoms differ, the largest is given. An NQR line leaves out the hyperfine field of that order, which would split it.", "The remaining notes are on the crystal's structure and ground state.", "r²SCAN puts the magnetic metals Cr, Fe and Co too low in energy beside many of their compounds, so one that has been made can seem unstable, most of all where that element is among its competing phases.", "r²SCAN can give a metal moments that are too large, or that the real one lacks, and can choose the wrong order."], "caution": "Some of these results are doubtful; see the notes after them.", "values": {"sites": {"Zr": {"Vzz_1e21_V_per_m2": -4.41, "asymmetry": 0.6, "isotope": "91Zr", "quadrupole_coupling_size_MHz": 18.8, "highest_NQR_line_MHz": 5.31}, "Ta": {"Vzz_1e21_V_per_m2": -5.17, "asymmetry": 0.27, "Vzz_axis": "at right angles to c", "isotope": "181Ta", "quadrupole_coupling_size_MHz": 396, "highest_NQR_line_MHz": 84.2}, "Fe": {"Vzz_1e21_V_per_m2": -0.6, "asymmetry": 0.54}}}, "structure": {"cell": {"a": 3.089, "c": 6.373}, "sites": [["Zr", "1a", 0, 0, 0], ["Ta", "1b", 0, 0, 0.5], ["Fe", "2h", 0.5, 0.5, 0.2691]], "relaxed_in": "r²SCAN", "starting_structure": "a calculated one from the Alexandria database"}, "ground_state": {"method": "r²SCAN", "program": "dft", "energy_above_hull_meV_per_atom": 116, "magnetic_order": "antiferromagnetic"}, "notes_on_the_results": {"notes": ["By Löwdin's projections, Ta's d orbitals hold 4.13 electrons, and dxy + dx²−y² − (dxz + dyz)/2 − dz² is −0.01, with z along the axis of Vzz. These counts move charge from anions to cations, so they compare only between sites with like neighbours, and to about 0.03 electron. A positive imbalance makes Vzz more positive, but uneven p orbitals, which aren't counted, often outweigh it.", "At Zr and Fe, a coarser mesh of k-points may change the gradient by up to a quarter, or by 0.04 × 10²¹ V/m² where it is small.", "The remaining notes are on the crystal's structure and ground state.", "In its magnetic order, a distortion strains the crystal by up to 1.1%, which is averaged out in the structure that is given."]}, "run_times": {"this_property": ["r²SCAN single point with electric field gradients, 2 runs (8 atoms, spin-polarised): 65 s (1,568 k-points) and 2.2 min (3,240 k-points) on 16 vCPUs (AMD EPYC).", "r²SCAN single point (8 atoms, 1,728 k-points, spin-polarised): 2.0 min on 16 vCPUs (AMD EPYC).", "Together these used 84 vCPU-minutes."]}}